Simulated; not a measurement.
{"formula": "Mg2ZnAsN", "space_group": "P4/mmm", "property": "orbital make-up of the electronic states", "method": {"name": "r²SCAN, with Löwdin's projections of the states", "program": "our DFT code", "known_error": "In our tests on 61 crystals, our DFT code and VASP agreed within 0.05 eV on a centre and 1 point on a share nine times in ten, but another choice of orbitals often changes a share by 10 to 60% of itself, and typically moves a centre by 0.1 eV, or by 0.3 for an early metal's d and 0.7 for a metal's p."}, "notes": ["Our DFT code projects the states on free atoms' orbitals, made orthogonal by Löwdin's method, and our own script averages over energy, so counts and shares are approximate.", "A shell's centre is the mean energy of the middle 80% of its filled states, over all its element's atoms, and its marks are the means around their 10% and 90% points. Its count includes its share of the bonds, so a formally empty shell has one too.", "What a shell has below the lowest energy that is counted, as in the 2s bands of N, O and F, is left out, so its count can be short.", "In our tests against measurement (in arXiv:1505.05245 and arXiv:2007.11150), r²SCAN put the d states of Zn and Cd 1.6 to 3.2 eV too high.", "Energies are from the valence-band top, and states are counted down to −12 eV, or −17 for Zn 3d and As 4s. A shell may have gaps between its marks, so its centre is a mean and needn't be a level. Weight in a distant band can pull a mark far out, and the centre too.", "The shares of the highest filled and the lowest empty state are means over any states that are degenerate with them. Those within 0.3 eV can differ, since a flatter band nearby can outweigh that state."], "caution": "Some of these results are doubtful; see the notes after them.", "values": {"filled_shells": {"Zn 3d": {"electrons_per_atom": 10.0, "centre_eV": -7.25, "lower_mark_eV": -7.6, "upper_mark_eV": -6.4}, "As 4s": {"electrons_per_atom": 1.8, "centre_eV": -10.27, "lower_mark_eV": -10.8, "upper_mark_eV": -6.2}, "As 4p": {"electrons_per_atom": 5.0, "centre_eV": -2.04, "lower_mark_eV": -5.1, "upper_mark_eV": -0.5}, "N 2p": {"electrons_per_atom": 5.0, "centre_eV": -3.52, "lower_mark_eV": -6.5, "upper_mark_eV": -1.0}}, "shares_within_0.3_eV_of_the_valence_band_top_percent": {"As 4p": 76, "N 2p": 17, "Zn 3d": 3, "the rest": 4}, "shares_within_0.3_eV_of_the_conduction_band_bottom_percent": {"N 2p": 5, "As 4p": 4, "Zn 3d": 2, "the rest": 90}, "shares_of_the_highest_filled_state_percent": {"As 4p": 72, "N 2p": 20, "Zn 3d": 5, "the rest": 2}, "shares_of_the_lowest_empty_state_percent": {"Zn 3d": 2, "the rest": 98}}, "structure": {"cell": {"a": 4.254, "c": 4.004}, "sites": [["Mg", "2e", 0, 0.5, 0.5], ["Zn", "1a", 0, 0, 0], ["As", "1c", 0.5, 0.5, 0], ["N", "1b", 0, 0, 0.5]], "relaxed_in": "r²SCAN", "starting_structure": "a calculated one from the Alexandria database"}, "ground_state": {"method": "r²SCAN", "program": "our DFT code", "energy_above_hull_meV_per_atom": 89, "magnetic_order": "none"}, "notes_on_the_results": {"notes": ["At the conduction-band bottom the band is so light that few k-points lie near it, so the shares within 0.3 eV of it may be off by 10 points.", "The rest of the states lies in shells that aren't named, such as most elements' outer s, or in no orbital, as between the atoms. At the conduction-band bottom it is so large that the named shells are a poor description. Most metals' empty p shells aren't projected on, so their neighbours' counts and shares take in part of that weight.", "The remaining notes are on the crystal's structure and ground state.", "In r²SCAN, a gap as narrow as this crystal's is often half the real one, or less."]}, "run_times": {"this_property": ["Our DFT code, r²SCAN single point with density of states (5 atoms, 7×7×7 k-mesh, 2,366-point k-mesh for the density of states): 13 s on 4 vCPUs (AMD EPYC)."]}}